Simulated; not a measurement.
{"series": "on hydroxylated monoclinic HfO₂(-111), with 2.3 terminal OH and 2.3 bridging OH per nm²: first a precursor of Hf binds at O–H and loses NMe₂ as HNMe₂; and in this step the grafted group loses NMe₂ as HNMe₂ to another O–H", "what_changes": "the rest of the precursor", "about": "These values are gathered from the members' own records, and the series may have further members that aren't given here. A pair of members is compared in the methods that have both. The methods disagree on it if two put it in opposite orders, each by more than any stated margin, and it's otherwise too close to tell if one is within that margin. Signs are counted likewise. A percentage is null where the mean size is within the margin. Agreement between methods doesn't show that they're right.", "quantities": [{"quantity": "the barrier from the lowest earlier minimum on the surface to the saddle, in eV", "methods_and_checks": ["Plane-wave PAW DFT on slabs in the DFT code, with no zero-point terms. A learned potential proposed the structures, r²SCAN+rVV10 converged them, and any other method is a single point on those. This sort of step missed our check against measurements. Against 4 measured apparent activation energies, of silanes with silica's OH and of water with Al–CH₃, with zero-point terms added, r²SCAN+rVV10 was off by 0.27 eV on average (31% of their mean size), and too low in 2. On the same structures the error was 0.26 eV (30%) in HSE06-D3(BJ), 0.28 eV (33%) in rev-vdW-DF2, 0.48 eV (56%) in RPBE. Of 5 differences over 0.3 eV between those cases, r²SCAN+rVV10 had the right sign in 3, and was off by 0.45 eV (55%) on average. One reference was measured in supercritical CO₂, and one is our slope through two measured rates. No barrier of a metal precursor, or on a nitride, was checked. As a rough test of energies, one molecule's ligand exchanges in r²SCAN+rVV10 released this share of a whole cycle's measured heat, which includes the film's condensation: 72% for Al₂O₃. RPBE has no dispersion term, so can put a state that dispersion binds, as it does a large adsorbed molecule, far too high. The methods' agreement is therefore also counted without it."], "members": [{"member": "Hf(NMe₂)₄", "note": "Its own record lists a doubt. Its largest rise ends at a product far above its lowest.", "r²SCAN+rVV10": 1.36, "HSE06-D3(BJ)": 1.44, "rev-vdW-DF2": 1.24, "RPBE": 1.11, "ωB97M-V": 1.5}, {"member": "HfCp(NMe₂)₃", "note": "Its own record lists a doubt.", "r²SCAN+rVV10": 0.9, "HSE06-D3(BJ)": 0.93, "rev-vdW-DF2": 0.79, "RPBE": 0.36, "ωB97M-V": 1.08}], "agreement": {"margin": 0.03, "all methods but RPBE": {"on_each_member's_sign": {"agree": 2, "disagree": 0}, "on_each_pair's_order": {"agree": 1, "disagree": 0}}, "all methods": {"on_each_member's_sign": {"agree": 2, "disagree": 0}, "on_each_pair's_order": {"agree": 1, "disagree": 0}}, "HSE06-D3(BJ) against r²SCAN+rVV10": {"on_each_member's_sign": {"agree": 2, "disagree": 0}, "on_each_pair's_order": {"agree": 1, "disagree": 0}, "mean_difference": 0.055, "mean_absolute_difference_as_percent_of_the_mean_size": 4.9, "mean_absolute_difference_in_changes_between_members_as_percent_of_their_mean_size": 10.9}, "rev-vdW-DF2 against r²SCAN+rVV10": {"on_each_member's_sign": {"agree": 2, "disagree": 0}, "on_each_pair's_order": {"agree": 1, "disagree": 0}, "mean_difference": -0.115, "mean_absolute_difference_as_percent_of_the_mean_size": 10.2, "mean_absolute_difference_in_changes_between_members_as_percent_of_their_mean_size": 2.2}, "ωB97M-V against r²SCAN+rVV10": {"on_each_member's_sign": {"agree": 2, "disagree": 0}, "on_each_pair's_order": {"agree": 1, "disagree": 0}, "mean_difference": 0.16, "mean_absolute_difference_as_percent_of_the_mean_size": 14.2, "mean_absolute_difference_in_changes_between_members_as_percent_of_their_mean_size": 8.7}, "RPBE against r²SCAN+rVV10": {"on_each_member's_sign": {"agree": 2, "disagree": 0}, "on_each_pair's_order": {"agree": 1, "disagree": 0}, "mean_difference": -0.395, "mean_absolute_difference_as_percent_of_the_mean_size": 35.0, "mean_absolute_difference_in_changes_between_members_as_percent_of_their_mean_size": 63.0}}}, {"quantity": "the largest rise on the whole way from the reactants to the products, any desorption included, in eV", "methods_and_checks": ["Plane-wave PAW DFT on slabs in the DFT code, with no zero-point terms. A learned potential proposed the structures, r²SCAN+rVV10 converged them, and any other method is a single point on those. This sort of step missed our check against measurements. Against 4 measured apparent activation energies, of silanes with silica's OH and of water with Al–CH₃, with zero-point terms added, r²SCAN+rVV10 was off by 0.27 eV on average (31% of their mean size), and too low in 2. On the same structures the error was 0.26 eV (30%) in HSE06-D3(BJ), 0.28 eV (33%) in rev-vdW-DF2, 0.48 eV (56%) in RPBE. Of 5 differences over 0.3 eV between those cases, r²SCAN+rVV10 had the right sign in 3, and was off by 0.45 eV (55%) on average. One reference was measured in supercritical CO₂, and one is our slope through two measured rates. No barrier of a metal precursor, or on a nitride, was checked. As a rough test of energies, one molecule's ligand exchanges in r²SCAN+rVV10 released this share of a whole cycle's measured heat, which includes the film's condensation: 72% for Al₂O₃. RPBE has no dispersion term, so can put a state that dispersion binds, as it does a large adsorbed molecule, far too high. The methods' agreement is therefore also counted without it."], "members": [{"member": "Hf(NMe₂)₄", "note": "Its own record lists a doubt. Its largest rise ends at a product far above its lowest.", "r²SCAN+rVV10": 1.82, "HSE06-D3(BJ)": 1.84, "rev-vdW-DF2": 1.58, "RPBE": 1.11, "ωB97M-V": 1.97}, {"member": "HfCp(NMe₂)₃", "note": "Its own record lists a doubt.", "r²SCAN+rVV10": 0.96, "HSE06-D3(BJ)": 0.98, "rev-vdW-DF2": 0.79, "RPBE": 0.36, "ωB97M-V": 1.08}], "agreement": {"margin": 0.03, "all methods but RPBE": {"on_each_member's_sign": {"agree": 2, "disagree": 0}, "on_each_pair's_order": {"agree": 1, "disagree": 0}}, "all methods": {"on_each_member's_sign": {"agree": 2, "disagree": 0}, "on_each_pair's_order": {"agree": 1, "disagree": 0}}, "HSE06-D3(BJ) against r²SCAN+rVV10": {"on_each_member's_sign": {"agree": 2, "disagree": 0}, "on_each_pair's_order": {"agree": 1, "disagree": 0}, "mean_difference": 0.02, "mean_absolute_difference_as_percent_of_the_mean_size": 1.4, "mean_absolute_difference_in_changes_between_members_as_percent_of_their_mean_size": 0.0}, "rev-vdW-DF2 against r²SCAN+rVV10": {"on_each_member's_sign": {"agree": 2, "disagree": 0}, "on_each_pair's_order": {"agree": 1, "disagree": 0}, "mean_difference": -0.205, "mean_absolute_difference_as_percent_of_the_mean_size": 14.7, "mean_absolute_difference_in_changes_between_members_as_percent_of_their_mean_size": 8.1}, "ωB97M-V against r²SCAN+rVV10": {"on_each_member's_sign": {"agree": 2, "disagree": 0}, "on_each_pair's_order": {"agree": 1, "disagree": 0}, "mean_difference": 0.135, "mean_absolute_difference_as_percent_of_the_mean_size": 9.7, "mean_absolute_difference_in_changes_between_members_as_percent_of_their_mean_size": 3.5}, "RPBE against r²SCAN+rVV10": {"on_each_member's_sign": {"agree": 2, "disagree": 0}, "on_each_pair's_order": {"agree": 1, "disagree": 0}, "mean_difference": -0.655, "mean_absolute_difference_as_percent_of_the_mean_size": 47.1, "mean_absolute_difference_in_changes_between_members_as_percent_of_their_mean_size": 12.8}}}, {"quantity": "the reaction energy, in eV", "methods_and_checks": ["Plane-wave PAW DFT on slabs in the DFT code, with no zero-point terms. A learned potential proposed the structures, r²SCAN+rVV10 converged them, and any other method is a single point on those. This sort of step missed our check against measurements. Against 4 measured apparent activation energies, of silanes with silica's OH and of water with Al–CH₃, with zero-point terms added, r²SCAN+rVV10 was off by 0.27 eV on average (31% of their mean size), and too low in 2. On the same structures the error was 0.26 eV (30%) in HSE06-D3(BJ), 0.28 eV (33%) in rev-vdW-DF2, 0.48 eV (56%) in RPBE. Of 5 differences over 0.3 eV between those cases, r²SCAN+rVV10 had the right sign in 3, and was off by 0.45 eV (55%) on average. One reference was measured in supercritical CO₂, and one is our slope through two measured rates. No barrier of a metal precursor, or on a nitride, was checked. As a rough test of energies, one molecule's ligand exchanges in r²SCAN+rVV10 released this share of a whole cycle's measured heat, which includes the film's condensation: 72% for Al₂O₃. RPBE has no dispersion term, so can put a state that dispersion binds, as it does a large adsorbed molecule, far too high. The methods' agreement is therefore also counted without it."], "members": [{"member": "Hf(NMe₂)₄", "note": "Its own record lists a doubt. Its largest rise ends at a product far above its lowest.", "r²SCAN+rVV10": 1.02, "HSE06-D3(BJ)": 1.11, "rev-vdW-DF2": 0.81, "RPBE": -0.5, "ωB97M-V": 1.0}, {"member": "HfCp(NMe₂)₃", "note": "Its own record lists a doubt.", "r²SCAN+rVV10": 0.96, "HSE06-D3(BJ)": 0.98, "rev-vdW-DF2": 0.77, "RPBE": -0.44, "ωB97M-V": 1.0}], "agreement": {"margin": 0.03, "all methods but RPBE": {"on_each_member's_sign": {"agree": 2, "disagree": 0}, "on_each_pair's_order": {"agree": 0, "disagree": 0, "too_close_to_tell": 1}}, "all methods": {"on_each_member's_sign": {"agree": 0, "disagree": 2}, "on_each_pair's_order": {"agree": 0, "disagree": 1}}, "HSE06-D3(BJ) against r²SCAN+rVV10": {"on_each_member's_sign": {"agree": 2, "disagree": 0}, "on_each_pair's_order": {"agree": 1, "disagree": 0}, "mean_difference": 0.055, "mean_absolute_difference_as_percent_of_the_mean_size": 5.6, "mean_absolute_difference_in_changes_between_members_as_percent_of_their_mean_size": 116.7}, "rev-vdW-DF2 against r²SCAN+rVV10": {"on_each_member's_sign": {"agree": 2, "disagree": 0}, "on_each_pair's_order": {"agree": 1, "disagree": 0}, "mean_difference": -0.2, "mean_absolute_difference_as_percent_of_the_mean_size": 20.2, "mean_absolute_difference_in_changes_between_members_as_percent_of_their_mean_size": 33.3}, "ωB97M-V against r²SCAN+rVV10": {"on_each_member's_sign": {"agree": 2, "disagree": 0}, "on_each_pair's_order": {"agree": 0, "disagree": 0, "too_close_to_tell": 1}, "mean_difference": 0.01, "mean_absolute_difference_as_percent_of_the_mean_size": 3.0, "mean_absolute_difference_in_changes_between_members_as_percent_of_their_mean_size": 100.0}, "RPBE against r²SCAN+rVV10": {"on_each_member's_sign": {"agree": 0, "disagree": 2}, "on_each_pair's_order": {"agree": 0, "disagree": 1}, "mean_difference": -1.46, "mean_absolute_difference_as_percent_of_the_mean_size": 147.5, "mean_absolute_difference_in_changes_between_members_as_percent_of_their_mean_size": 200.0}}}]}